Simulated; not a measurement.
{"formula": "K4PuF10", "space_group": "C2/m", "property": "Bader charges", "method": {"name": "r²SCAN+U (U = 1 eV on Pu), with Bader's analysis of the density", "program": "our DFT code", "known_error": "In our tests on over 100 crystals, our DFT code's and VASP's mean charges of an element differed by 0.01 e in the median, and by about 0.3 e at most, in perchlorates, where our DFT code's match a calculation with all the electrons."}, "notes": ["Sites are numbered by element in the order of the structure's list, and are given only where an element's atoms differ by 0.05 e or more.", "A Bader charge is not an oxidation state: in a salt it's usually smaller, and in an alloy it also counts how the atoms share the space.", "Our own script averages the atoms' charges, and gives any maximum of the density on a bond between two like atoms of a non-metal or metalloid to those atoms.", "The values leave out spin–orbit coupling.", "The remaining notes are on the crystal's structure and ground state.", "With spin–orbit coupling a gap in r²SCAN+U is usually too narrow, so it needn't be nearer the real one than the gap without.", "r²SCAN+U can choose the wrong magnetic order, or give one to a crystal that really has none."], "caution": "The crystal's structure or ground state is in some doubt; see the notes after the results.", "values": {"mean_charges_e": {"K": 0.91, "Pu": 2.98, "F": -0.66}, "charges_of_unlike_sites_e": {"F1": -0.45, "F2": -0.71, "F3": -0.72}, "mean_basin_volumes_Å3": {"K": 18.9, "Pu": 13.9, "F": 15.7}}, "structure": {"cell": {"a": 13.288, "b": 5.767, "c": 9.312, "beta": 133.07}, "sites": [["K", "4i", 0.2185, 0, 0.8303], ["K", "4i", 0.3919, 0, 0.5912], ["Pu", "2a", 0, 0, 0], ["F", "4h", 0, 0.1738, 0.5], ["F", "8j", 0.0801, 0.2185, 0.9075], ["F", "8j", 0.1668, 0.2152, 0.2485]], "relaxed_in": "r²SCAN+U (U = 1 eV on Pu)", "starting_structure": "a calculated one from the Alexandria database"}, "ground_state": {"method": "r²SCAN+U", "program": "our DFT code", "energy_above_hull_meV_per_atom": 19, "magnetic_order": "antiferromagnetic", "kind_of_order_is_decided_in_this_method": false}, "notes_on_the_results": {"notes": ["The basins leave out 5% of the cell, where the density is under 0.001 electrons per bohr³.", "The remaining notes are on the crystal's structure and ground state.", "The crystal's relaxation began in space group I4/m with 15 atoms in the primitive cell, and didn't keep that symmetry.", "The ground state's moments on plutonium are the spins alone, without the orbital moments that spin–orbit coupling brings. The real moments on plutonium, and their order, may be quite different, or they may vanish.", "Against the structure on which the magnetic orders were first compared, the lowest one's relaxation strains the crystal by up to 2.9% and shifts atoms by up to 0.43 Å."]}, "run_times": {"this_property": ["Our DFT code, r²SCAN+U single point with Bader charges (30 atoms, 96 k-points, spin-polarised): 2.1 min on 16 vCPUs (Intel Xeon)."]}}